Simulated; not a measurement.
{"subject": "a clean grain boundary", "material": "Nb (bcc)", "boundary": "Σ19 (331)[1-10] symmetric tilt boundary", "method": "Plane-wave PAW DFT in our DFT code, at 0 K, without vibrations or spin–orbit coupling. The cell is a periodic bicrystal of 134 atoms, with two equivalent boundaries about 13 Å apart. r²SCAN relaxed its atoms (to 0.01 eV/Å, from a shaken start in place of the program's test for saddles) and its third vector, with the other two held at r²SCAN's bulk lattice. The boundary's energy is the bicrystal's excess over the perfect crystal, on the same k-points in the plane. The work of separation is the energy to part one boundary into two faces in the same repeat, so it has no plastic work and no larger reconstruction. The faces are as the cut leaves them, and may keep part of the boundary. r²SCAN relaxed the faces on a coarser mesh, and their energy is on the bicrystal's. The values in PBEsol and RPBE are single points on r²SCAN's structures, scaled evenly to each method's own bulk volume. The bicrystal's mesh has 38 k-points, a Gaussian smearing of 0.15 eV is extrapolated to none, and the smooth cutoff's middle is 450 eV in r²SCAN, 450 eV in PBEsol and 450 eV in RPBE. The search for lower electronic states was on for these energies.", "search": "Potentials only proposed the structures. 1,319 trials, many with annealing, varied the grains' slide and the boundary's number of atoms, in repeats of up to 2 coincidence cells. Most ran on the learned potential NEP89, and the learned potential PET-MAD ranked the best. The first two searches, which were independent, ended on the same energy. r²SCAN relaxed 6 candidates, and this is the lowest that ended soundly, or the simplest within 0.003 J/m² plus 0.7% of it. The cut is the weakest that the potential found among 123 flat and wavy ones, with the two weakest compared in r²SCAN.", "lab_check": "This sort missed its lab check, of clean boundaries in metals. The median of three of our higher-energy boundaries stood for a polycrystal. The energies were measured hot, and ours are at 0 K. Works of separation are unchecked.", "our_tests": "These are of samples from all our crystals. Of 62 boundaries searched again, about three times as long and from other seeds, 4 fell by 3 to 5% in energy and no other by over 1%. In 30, grains 1.7 times as thick changed the energy by 1.3% on average (at most 6.5%), and the excess volume by 0.03 Å (10% of its mean). Relaxing 13 again, with no symmetry and the program's own tolerances and test for saddles, left 12 within 0.5%, while one grain of the other transformed. On six, VASP's r²SCAN was within 3% of our DFT code's in the work of separation, and in the energy within 4%, or 0.003 J/m² for a twin of 0.02.", "doubts": ["Some of these results are doubtful; see the notes after them."], "geometry": {"relation": "The upper grain is the lower one turned by 180° about the boundary's normal.", "disorientation_deg": 26.5, "lower_grain's_directions": {"x": "[1-10]", "y": "[11-6]"}, "r²SCAN_lattice_constants_A": [3.303, 3.303, 3.303], "in_series": ["symmetric tilt about [1-10], at 153.5° (the tilt angle, which is 0° on (001))"]}, "boundary_energy_J_m2": {"r²SCAN": 1.147, "PBEsol": 1.23, "RPBE": 1.103}, "work_of_separation_J_m2": {"r²SCAN": 3.72, "PBEsol": 3.87, "RPBE": 3.17}, "agreement": "The methods agree on the sign of the boundary's energy, and span 11% of r²SCAN's value. The methods agree on the sign of the work of separation, and span 19% of r²SCAN's value.", "r²SCAN_plain_faces": {"about": "r²SCAN relaxed the perfect crystal's slab, 14 Å thick or more and in its smallest repeat, at the flat cut on this plane that the potential found weakest. Where the grains' planes differ, it's the mean of their two slabs. The work to those faces is the work of that cleaving less the boundary's energy.", "work_of_cleaving_the_perfect_crystal_J_m2": 4.87, "work_of_separation_to_those_faces_J_m2": 3.72}, "r²SCAN_form": {"about": "A bond joins atoms within 3.99 Å. An atom is disturbed if its nearest shells, of twelve or more atoms, lie, as a root mean square, over a tenth of the shortest bond from their places in either grain. A hole's radius is the distance from its middle to the nearest nucleus. Counts are for one boundary.", "excess_volume_A3_per_A2": 0.12, "repeat_in_coincidence_cells": 2, "repeat's_area_A2": 95.1, "the_boundary's_plane_is": "no mirror or glide plane", "disturbed_atoms_per_nm2": 32.6, "net_bonds_missing_per_nm2": 2.1, "bonds_cut_in_separation_per_nm2": 56.8, "shortest_distances_A": {"bicrystal": {"Nb–Nb": 2.52}, "bulk": {"Nb–Nb": 2.86}}, "roomiest_hole's_radius_A": {"bicrystal": 2.18, "bulk": 1.85}}, "r²SCAN_sites": {"about": "The 12 most disturbed of the boundary's unlike sites, and then the bulk's.", "columns": ["element", "height_over_the_boundary_A", "in_each_repeat", "bonds", "shortest_bond_A", "mean_bond_A", "voronoi_volume_A3", "bader_charge_e"], "rows": [["Nb", 0.0, 1, 12, 2.68, 3.0, 18.3, -0.13], ["Nb", 0.07, 1, 15, 2.53, 3.23, 19.9, 0.06], ["Nb", -0.07, 1, 15, 2.52, 3.23, 20.0, 0.06], ["Nb", 0.77, 1, 13, 2.66, 3.0, 17.8, -0.04], ["Nb", -0.77, 1, 13, 2.65, 3.0, 17.8, -0.05], ["Nb", -0.89, 1, 13, 2.64, 3.03, 17.5, -0.17], ["Nb", 0.88, 1, 13, 2.64, 3.03, 17.5, -0.16], ["Nb", -2.01, 1, 13, 2.68, 3.03, 18.2, -0.09], ["Nb", 2.01, 1, 13, 2.69, 3.03, 18.2, -0.08], ["Nb", -1.12, 1, 13, 2.59, 2.98, 17.2, -0.12], ["Nb", 1.24, 1, 16, 2.85, 3.21, 20.2, 0.24], ["Nb", -2.53, 1, 13, 2.7, 2.99, 17.6, -0.09], ["Nb", "bulk", null, 14, 2.86, 3.05, 18.0, 0.0]]}, "r²SCAN_other_forms": [{"repeat_in_coincidence_cells": 1, "boundary_energy_J_m2": 1.217, "excess_volume_A3_per_A2": 0.14}, {"repeat_in_coincidence_cells": 1, "boundary_energy_J_m2": 1.23, "excess_volume_A3_per_A2": 0.12}], "r²SCAN_structure": {"about": "The relaxed bicrystal, in Cartesian Å. One boundary lies at z = 12.81, and the other at about 0.", "cell": [[9.344, 0.0, 0.0], [2.336, 10.182, 0.0], [0.0, 0.0, 25.621]], "atoms": ["Nb 2.74 7.07 0.07", "Nb 4.60 4.66 0.77", "Nb 9.45 4.57 0.88", "Nb 7.00 2.83 1.13", "Nb 2.37 2.73 1.13", "Nb 9.35 1.25 1.20", "Nb 4.67 1.24 1.20", "Nb 4.67 9.74 1.24", "Nb 9.35 9.87 1.34", "Nb 7.09 8.40 2.01", "Nb 2.29 8.46 2.14", "Nb 4.62 6.85 2.52", "Nb 9.43 6.83 2.58", "Nb 7.02 5.30 2.58", "Nb 2.36 5.15 2.80", "Nb 4.69 3.52 3.25", "Nb 9.35 3.45 3.27", "Nb 7.00 1.84 3.53", "Nb 2.36 1.80 3.56", "Nb 4.70 0.26 3.88", "Nb 9.34 0.26 3.91", "Nb 4.70 8.88 4.31", "Nb 9.32 8.88 4.34", "Nb 6.99 7.25 4.74", "Nb 2.36 7.25 4.81", "Nb 4.71 5.65 5.12", "Nb 9.33 5.65 5.12", "Nb 7.02 4.08 5.39", "Nb 2.36 4.05 5.42", "Nb 4.69 2.43 5.77", "Nb 9.35 2.42 5.78", "Nb 2.36 0.79 6.18", "Nb 7.01 0.81 6.20", "Nb 7.02 9.38 6.62", "Nb 2.34 9.39 6.62", "Nb 4.70 7.76 7.03", "Nb 9.33 7.77 7.04", "Nb 2.36 6.14 7.39", "Nb 7.01 6.11 7.41", "Nb 9.33 4.53 7.68", "Nb 4.71 4.54 7.69", "Nb 2.37 2.94 8.00", "Nb 7.00 2.93 8.06", "Nb 9.33 1.30 8.47", "Nb 4.70 1.30 8.50", "Nb 4.68 9.92 8.90", "Nb 9.35 9.93 8.95", "Nb 2.35 8.37 9.25", "Nb 7.01 8.36 9.29", "Nb 9.34 6.73 9.53", "Nb 4.69 6.67 9.57", "Nb 2.36 5.03 10.02", "Nb 7.02 4.90 10.21", "Nb 9.43 3.36 10.23", "Nb 4.63 3.33 10.28", "Nb 2.30 1.73 10.66", "Nb 7.09 1.79 10.80", "Nb 9.35 0.34 11.48", "Nb 4.66 0.42 11.57", "Nb 9.34 8.95 11.61", "Nb 4.67 8.94 11.62", "Nb 2.37 7.41 11.68", "Nb 6.99 7.39 11.69", "Nb 9.43 5.62 11.92", "Nb 4.62 5.51 12.04", "Nb 2.75 3.09 12.74", "Nb 5.85 3.05 12.81", "Nb 8.94 3.11 12.88", "Nb 7.08 5.52 13.58", "Nb 2.23 5.61 13.69", "Nb 4.68 7.36 13.94", "Nb 9.31 7.45 13.94", "Nb 2.33 8.94 14.01", "Nb 7.01 8.94 14.01", "Nb 7.01 0.44 14.05", "Nb 2.33 0.31 14.15", "Nb 4.59 1.78 14.82", "Nb 9.39 1.72 14.95", "Nb 7.05 3.33 15.33", "Nb 2.25 3.35 15.39", "Nb 4.66 4.88 15.39", "Nb 9.32 5.04 15.61", "Nb 6.99 6.67 16.06", "Nb 2.33 6.73 16.08", "Nb 4.68 8.34 16.34", "Nb 9.32 8.39 16.37", "Nb 6.98 9.93 16.69", "Nb 2.34 9.92 16.72", "Nb 6.98 1.30 17.12", "Nb 2.36 1.30 17.15", "Nb 4.69 2.93 17.55", "Nb 9.32 2.94 17.62", "Nb 6.97 4.53 17.93", "Nb 2.35 4.53 17.94", "Nb 4.66 6.10 18.20", "Nb 9.32 6.14 18.23", "Nb 6.98 7.75 18.59", "Nb 2.33 7.76 18.59", "Nb 9.32 9.39 18.99", "Nb 4.67 9.37 19.01", "Nb 4.66 0.80 19.43", "Nb 9.34 0.80 19.43", "Nb 6.98 2.42 19.84", "Nb 2.35 2.41 19.85", "Nb 9.32 4.04 20.21", "Nb 4.67 4.07 20.22", "Nb 2.35 5.65 20.49", "Nb 6.97 5.64 20.50", "Nb 9.31 7.24 20.81", "Nb 4.68 7.25 20.87", "Nb 2.35 8.88 21.28", "Nb 6.98 8.88 21.31", "Nb 6.99 0.26 21.71", "Nb 2.33 0.25 21.76", "Nb 9.33 1.81 22.06", "Nb 4.67 1.82 22.10", "Nb 2.34 3.45 22.34", "Nb 6.99 3.51 22.38", "Nb 9.32 5.15 22.83", "Nb 4.66 5.28 23.02", "Nb 2.25 6.82 23.04", "Nb 7.05 6.85 23.09", "Nb 9.38 8.46 23.47", "Nb 4.59 8.40 23.61", "Nb 2.33 9.84 24.29", "Nb 7.02 9.76 24.38", "Nb 2.34 1.23 24.42", "Nb 7.01 1.25 24.43", "Nb 9.31 2.77 24.49", "Nb 4.69 2.79 24.50", "Nb 2.25 4.56 24.73", "Nb 7.06 4.67 24.85", "Nb 8.93 7.09 25.55", "Nb 5.83 7.14 25.62"]}, "notes_on_the_results": {"doubts": ["With all its atoms free, the cleaved cell's thin grains or its second boundary changed, and r²SCAN's work of separation was 3.72 J/m². So the half of it around that boundary was held, which can leave the work a few per cent high.", "On the final mesh the cleaved cell has a force of 0.2 eV/Å left, counting its held atoms.", "The grains are distorted even in their middles (an atom's neighbours lie up to 0.13 Å from their places), so the two boundaries interact. ", "Its other forms may differ from it only in their grains' thickness."]}, "run_times": ["search for the boundary's low forms, on the learned potential NEP89 (in LAMMPS) and the learned potential PET-MAD, 2 runs: 290 to 308 s each on 16 vCPUs (AMD EPYC, Intel Xeon).", "r²SCAN relaxation of the bulk, in our DFT code (1 atoms): 16 s on 16 vCPUs (AMD EPYC).", "r²SCAN relaxation of one form of the boundary, with single points of it and of the perfect crystal, in our DFT code, 2 runs (130 to 134 atoms): 531 to 2,039 s each on 32 vCPUs (Intel Xeon).", "r²SCAN relaxation of one form of the boundary, with single points of it and of the perfect crystal, in our DFT code, 3 runs (64 to 70 atoms): 281 to 489 s each on 16 vCPUs (AMD EPYC, Intel Xeon).", "r²SCAN relaxation of one form of the boundary, with single points of it and of the perfect crystal, in our DFT code (66 atoms): 22 s on one H100.", "r²SCAN single points of the bicrystal and the perfect crystal, in our DFT code, 3 runs (64 to 134 atoms): 42 to 119 s each on one H100.", "search for the weakest cut, on the learned potential PET-MAD, 2 runs (134 atoms): 130 to 217 s each on 16 vCPUs (AMD EPYC).", "r²SCAN relaxation and single point of the cleaved cell, in our DFT code, 5 runs (37 to 134 atoms): 30 to 109 s each on one H100.", "PBEsol relaxation of the bulk, in our DFT code (1 atoms): 12 s on 16 vCPUs (AMD EPYC).", "PBEsol single points of the bicrystal and the perfect crystal, in our DFT code (134 atoms): 51 s on one H100.", "PBEsol single point of the cleaved cell, in our DFT code (134 atoms): 37 s on one H100.", "RPBE relaxation of the bulk, in our DFT code (1 atoms): 12 s on 16 vCPUs (AMD EPYC).", "RPBE single points of the bicrystal and the perfect crystal, in our DFT code (134 atoms): 56 s on one H100.", "RPBE single point of the cleaved cell, in our DFT code (134 atoms): 44 s on one H100.", "search for the perfect crystal's weakest flat cut, on the learned potential PET-MAD (37 atoms): 25 s on 8 vCPUs (AMD EPYC)."]}